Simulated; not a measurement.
{"title": "The residual resistivity of HfSi (FeB type) with vacancies on sites of Si, 6.2 for each 100 of all its sites, which is 12% of its Si sites", "composition, at.%": {"Hf": 53.3, "Si": 46.7}, "the perfect crystal": "HfSi (FeB type), Pnma (62)", "series": ["The residual resistivity of HfSi (FeB type) with vacancies on sites of Si", "The residual resistivity of HfSi (FeB type) with defects, about 6 for each 100 of all the crystal's sites", "The residual resistivity of silicides with vacancies on sites of Si, about 6 for each 100 of all the crystal's sites"], "method": "The Kubo–Greenwood formula, summed by our own script on the levels and velocities of plane-wave PAW DFT in VASP 6.6.1, in r²SCAN, PBEsol and LDA, all on structures that PBEsol relaxed at 400 eV on 2×2×2 k-points. Each method has one self-consistent run on each cell, on 8 other inequivalent k-points, at 400 eV, with a Gaussian smearing of 0.1 eV and the PBE PAW datasets Si and Hf_pv. The runs have no spin, and no moments were tried. A periodic cell conducts perfectly by itself, so each one's conductivity, as a mean over directions, was summed with an added scattering rate η of 0.1 to 0.5 eV (a Lorentzian's half width), and fitted to 1/(ρ + aη) + cη. The result is the cells' mean ρ, and the extrapolation is our own. The atoms are at rest, so it leaves out phonons, as well as grain boundaries, surfaces, spin–orbit coupling and localisation beyond the cell.", "structures found by": "Three supercells of different shapes each had 96 Hf and 96 Si sites. In each, 12 random Si atoms were taken out. Each cell was shaken and relaxed on the learned potential PET-MAD, and PBEsol then relaxed its atoms and its cell. The disorder is frozen in, and wasn't annealed. We didn't calculate whether the crystal would hold so much, or would hold it in this form, so a real film may instead have other defects, clusters or a second phase.", "our tests": "We compared about 680 of our results with about 3 defects for each 100 sites, in PBEsol, with the dilute limit by another method and program, which they needn't match exactly. In hosts with ample carriers, about 530 defects with no spin gave a median of 0.99 times that limit, with four fifths between 0.78 and 1.22 times, and all between 0.3 and 2.5. Another 70 weak scatterers, whose limit is under 5 µΩ·cm, gave 0.8 to 2.3 times, and 34 that were run with spin 0.2 to 1.9. In semimetals and other hosts with few carriers, 46 gave 0.1 to 3.3 times. That leaves out the cases that we call unresolved and ten whose guests lay in another place, and no larger amount was compared. The functionals share these errors, so their spread is no bound on them.", "lab check": "This method narrowly passed its lab check on crystals. r²SCAN (or PBEsol, for three with moments) was off by a factor of 1.32 on average, where our limit for passing is 1.35, against the measured residual resistivities of 21 crystals with 2 to 26% of vacancies or solutes. It gave 0.6 to 1.3 times the measured value, but 3.5 times for one nitride whose perfect crystal is unstable. It put in the right order all ten pairs that differ only in amount, and whose measured values differ by over 20%. None had interstitials or exchanged atoms, and none was of NiAl, TiN, Ru, Mo, Rh or Ir.", "doubts": ["The perfect crystal should give zero, but gives 17 µΩ·cm in r²SCAN, 18 µΩ·cm in PBEsol and 18 µΩ·cm in LDA, as the fit can take low transitions between a crystal's own bands for scattering. This value may be too high by about as much.", "Spin–orbit coupling, which these values lack, raised the resistivity of a lone defect of their sort by 42% in our other runs."], "results": {"r²SCAN": {"the residual resistivity, in µΩ·cm": 149, "the same from each cell alone, µΩ·cm": [142, 153, 154], "the same from η of 0.2 to 0.6 eV, µΩ·cm": 155, "the same for the perfect crystal, which should give zero, µΩ·cm": 16.7, "states at the Fermi level, per eV and atom": 0.48, "the perfect crystal's states there": 0.18}, "PBEsol": {"the residual resistivity, in µΩ·cm": 147, "the same from each cell alone, µΩ·cm": [141, 150, 150], "the same from η of 0.2 to 0.6 eV, µΩ·cm": 153, "the same for the perfect crystal, which should give zero, µΩ·cm": 17.6, "states at the Fermi level, per eV and atom": 0.52, "the perfect crystal's states there": 0.21}, "LDA": {"the residual resistivity, in µΩ·cm": 147, "the same from each cell alone, µΩ·cm": [141, 150, 149], "the same from η of 0.2 to 0.6 eV, µΩ·cm": 152, "the same for the perfect crystal, which should give zero, µΩ·cm": 18.0, "states at the Fermi level, per eV and atom": 0.53, "the perfect crystal's states there": 0.21}}, "the methods' range, as % of their mean": 1, "the resistivity over the number of defects for each 100 of all the sites, µΩ·cm": {"r²SCAN": 24, "PBEsol": 24, "LDA": 24}, "each element's rough share of the states at the Fermi level within the atoms' spheres, in r²SCAN, %": {"Hf": 93, "Si": 7}, "the relaxed cells, in PBEsol": {"density, g/cm³": 10.3, "the perfect crystal's density, g/cm³": 10.3, "swelling over the perfect crystal with as many sites, % by volume (unsure by 0.5 points or more)": -1.6, "the largest principal strain of any cell against the perfect crystal, at equal volumes, % (unsure by up to 2 points)": 1.1, "rms move of the atoms from their sites, Å": 0.06, "shortest and typical distance from an atom of the first element to the nearest of the second, Å": {"Si–Si": [2.38, 2.42], "Si–Hf": [2.62, 2.66], "Hf–Hf": [3.15, 3.27]}}, "the first cell": {"vectors, Å": [[-13.662, -0.002, -0.034], [-0.002, -14.754, -0.015], [0.039, 0.016, 15.626]], "atoms, Å": [["Si", -3.11, -10.0, 4.53], ["Si", -3.64, -8.4, 0.66], ["Si", -0.26, -8.23, 1.96], ["Si", -6.52, -10.14, 3.31], ["Si", -3.08, -10.11, 9.67], ["Si", -0.25, -8.26, 7.12], ["Si", -6.53, -10.13, 8.51], ["Si", -3.68, -8.29, 11.12], ["Si", -0.24, -8.36, 12.36], ["Si", -6.52, -10.13, 13.7], ["Si", -3.16, -6.56, 4.54], ["Si", -3.68, -4.63, 0.69], ["Si", -6.54, -6.46, 3.31], ["Si", -3.06, -6.45, 9.64], ["Si", -3.66, -4.63, 5.88], ["Si", -6.57, -6.35, 8.43], ["Si", -3.09, -6.5, 14.9], ["Si", -3.67, -4.61, 11.1], ["Si", -0.27, -4.61, 12.29], ["Si", -3.09, -2.79, 4.45], ["Si", -3.68, -0.92, 0.73], ["Si", -0.28, -0.91, 1.9], ["Si", -6.53, -2.77, 3.3], ["Si", -3.07, -2.77, 9.66], ["Si", -3.68, -0.96, 5.92], ["Si", -0.25, -0.93, 7.08], ["Si", -6.56, -2.86, 8.43], ["Si", -3.1, -2.76, 14.86], ["Si", -3.68, -0.92, 11.12], ["Si", -0.27, -0.9, 12.29], ["Si", -6.52, -2.76, 13.69], ["Si", -3.09, -13.84, 4.45], ["Si", -3.63, -11.9, 0.63], ["Si", -6.51, -13.82, 3.31], ["Si", -3.1, -13.83, 9.65], ["Si", -3.66, -11.94, 5.88], ["Si", -0.27, -11.97, 7.06], ["Si", -6.53, -13.81, 8.49], ["Si", -3.11, -13.78, 14.88], ["Si", -3.69, -11.96, 11.11], ["Si", -0.25, -11.91, 12.31], ["Si", -9.98, -10.19, 4.53], ["Si", -10.58, -8.3, 0.71], ["Si", -7.13, -8.3, 1.85], ["Si", -13.37, -10.15, 3.25], ["Si", -9.94, -10.11, 9.65], ["Si", -10.52, -8.28, 5.92], ["Si", -7.09, -8.28, 7.09], ["Si", -13.36, -10.12, 8.48], ["Si", -9.93, -10.14, 14.88], ["Si", -10.52, -8.29, 11.14], ["Si", -7.03, -8.19, 12.38], ["Si", -9.99, -6.44, 4.48], ["Si", -10.57, -4.62, 0.72], ["Si", -7.11, -4.62, 1.85], ["Si", -9.95, -6.45, 9.68], ["Si", -10.52, -4.6, 5.92], ["Si", -9.94, -6.46, 14.87], ["Si", -10.52, -4.6, 11.13], ["Si", -7.04, -4.7, 12.36], ["Si", -13.38, -6.49, 13.7], ["Si", -9.97, -2.78, 4.43], ["Si", -10.57, -0.91, 0.7], ["Si", -7.11, -0.92, 1.86], ["Si", -13.41, -2.84, 3.22], ["Si", -9.93, -2.77, 9.65], ["Si", -10.54, -0.93, 5.9], ["Si", -7.1, -0.93, 7.08], ["Si", -13.36, -2.84, 8.42], ["Si", -9.91, -2.76, 14.87], ["Si", -10.52, -0.92, 11.12], ["Si", -7.05, -0.82, 12.35], ["Si", -13.36, -2.76, 13.71], ["Si", -9.99, -13.76, 4.52], ["Si", -10.55, -11.99, 0.72], ["Si", -7.12, -11.98, 1.86], ["Si", -13.4, -13.75, 3.2], ["Si", -9.93, -13.83, 9.66], ["Si", -7.12, -11.97, 7.03], ["Si", -13.35, -13.81, 8.47], ["Si", -9.92, -13.8, 14.85], ["Si", -10.52, -11.97, 11.11], ["Si", -7.04, -12.07, 12.36], ["Si", -13.39, -13.77, 13.68], ["Hf", -2.12, -10.16, 1.94], ["Hf", -4.62, -8.29, 3.18], ["Hf", -1.08, -8.21, 4.56], ["Hf", -5.65, -10.15, 0.6], ["Hf", -2.19, -10.1, 7.13], ["Hf", -4.61, -8.26, 8.45], ["Hf", -1.14, -8.26, 9.74], ["Hf", -5.59, -10.1, 5.85], ["Hf", -2.21, -10.14, 12.36], ["Hf", -4.57, -8.33, 13.68], ["Hf", -1.15, -8.42, 14.98], ["Hf", -5.63, -10.12, 11.04], ["Hf", -2.22, -6.48, 1.94], ["Hf", -4.59, -4.63, 3.22], ["Hf", -1.18, -4.69, 4.5], ["Hf", -5.61, -6.48, 0.63], ["Hf", -2.15, -6.43, 7.1], ["Hf", -4.55, -4.62, 8.41], ["Hf", -1.14, -4.62, 9.75], ["Hf", -5.6, -6.46, 5.85], ["Hf", -2.19, -6.46, 12.35], ["Hf", -4.6, -4.64, 13.66], ["Hf", -1.17, -4.63, 14.97], ["Hf", -5.59, -6.45, 10.99], ["Hf", -2.18, -2.8, 1.92], ["Hf", -4.59, -0.92, 3.24], ["Hf", -1.16, -0.92, 4.55], ["Hf", -5.63, -2.77, 0.61], ["Hf", -2.14, -2.83, 7.11], ["Hf", -4.6, -0.94, 8.45], ["Hf", -1.15, -0.91, 9.75], ["Hf", -5.62, -2.81, 5.84], ["Hf", -2.2, -2.76, 12.35], ["Hf", -4.61, -0.88, 13.67], ["Hf", -1.17, -0.89, 14.98], ["Hf", -5.63, -2.76, 11.03], ["Hf", -2.18, -13.79, 1.91], ["Hf", -4.56, -11.96, 3.21], ["Hf", -1.19, -11.95, 4.53], ["Hf", -5.6, -13.8, 0.64], ["Hf", -2.19, -13.83, 7.12], ["Hf", -4.58, -11.96, 8.42], ["Hf", -1.18, -11.97, 9.74], ["Hf", -5.59, -13.82, 5.84], ["Hf", -2.21, -13.81, 12.33], ["Hf", -4.59, -11.95, 13.66], ["Hf", -1.21, -11.82, 14.87], ["Hf", -5.59, -13.83, 11.0], ["Hf", -9.06, -10.13, 1.95], ["Hf", -11.46, -8.27, 3.26], ["Hf", -8.03, -8.29, 4.55], ["Hf", -12.53, -10.17, 0.66], ["Hf", -9.04, -10.13, 7.13], ["Hf", -11.45, -8.25, 8.44], ["Hf", -7.99, -8.28, 9.77], ["Hf", -12.43, -10.13, 5.83], ["Hf", -9.0, -10.13, 12.34], ["Hf", -11.46, -8.32, 13.68], ["Hf", -8.0, -8.28, 14.94], ["Hf", -12.44, -10.13, 11.0], ["Hf", -9.06, -6.45, 1.94], ["Hf", -11.48, -4.63, 3.25], ["Hf", -8.02, -4.62, 4.54], ["Hf", -12.51, -6.46, 0.62], ["Hf", -9.02, -6.42, 7.13], ["Hf", -11.41, -4.62, 8.44], ["Hf", -8.02, -4.6, 9.8], ["Hf", -12.45, -6.42, 5.9], ["Hf", -9.05, -6.45, 12.36], ["Hf", -11.45, -4.62, 13.66], ["Hf", -7.99, -4.63, 14.94], ["Hf", -12.47, -6.45, 11.02], ["Hf", -9.05, -2.77, 1.92], ["Hf", -11.47, -0.91, 3.24], ["Hf", -8.03, -0.92, 4.54], ["Hf", -12.49, -2.8, 0.63], ["Hf", -9.01, -2.79, 7.12], ["Hf", -11.43, -0.91, 8.43], ["Hf", -7.98, -0.93, 9.76], ["Hf", -12.48, -2.81, 5.8], ["Hf", -8.99, -2.76, 12.33], ["Hf", -11.44, -0.89, 13.66], ["Hf", -7.98, -0.88, 14.95], ["Hf", -12.45, -2.76, 11.01], ["Hf", -9.04, -13.84, 1.93], ["Hf", -11.44, -11.96, 3.21], ["Hf", -8.01, -11.98, 4.54], ["Hf", -12.51, -13.79, 0.6], ["Hf", -9.05, -13.81, 7.11], ["Hf", -11.42, -11.97, 8.42], ["Hf", -8.01, -11.96, 9.76], ["Hf", -12.45, -13.82, 5.8], ["Hf", -9.05, -13.81, 12.35], ["Hf", -11.46, -11.94, 13.65], ["Hf", -7.97, -11.99, 14.94], ["Hf", -12.45, -13.81, 11.01]]}, "run_times": ["relaxations with the learned potential PET-MAD, and not DFT, 4 runs (180 to 192 atoms): 17 to 22 s each on 4 vCPUs (AMD EPYC).", "PBEsol relaxation, in VASP, 4 runs (180 to 192 atoms): 1,083 to 4,214 s each on 32 vCPUs (AMD EPYC, Intel Xeon).", "r²SCAN single point with optical matrix elements, in VASP, 6 runs (180 to 192 atoms): 1,324 to 3,179 s each on 32 vCPUs (AMD EPYC, Intel Xeon).", "PBEsol single point with optical matrix elements, in VASP, 6 runs (180 to 192 atoms): 999 to 3,708 s each on 32 vCPUs (AMD EPYC).", "LDA single point with optical matrix elements, in VASP, 6 runs (180 to 192 atoms): 951 to 3,302 s each on 32 vCPUs (AMD EPYC)."]}